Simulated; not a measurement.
{"formula": "Ba3RhPd", "space_group": "P2_1/m", "property": "Bader charges", "method": {"name": "r²SCAN, with Bader's analysis of the density", "program": "our DFT code", "known_error": "In our tests on over 100 crystals, our DFT code's and VASP's mean charges of an element differed by 0.01 e in the median, and by about 0.3 e at most, in perchlorates, where our DFT code's match a calculation with all the electrons."}, "notes": ["Sites are numbered by element in the order of the structure's list, and are given only where an element's atoms differ by 0.05 e or more.", "A Bader charge is not an oxidation state: in a salt it's usually smaller, and in an alloy it also counts how the atoms share the space.", "Our own script averages the atoms' charges, and gives any maximum of the density on a bond between two like atoms of a non-metal or metalloid to those atoms.", "Electrons between the atoms, as in an electride, count as an atom's unless the density has a maximum there."], "caution": "The crystal's structure or ground state is in some doubt; see the notes after the results.", "structure": {"cell": {"a": 8.746, "b": 4.755, "c": 8.993, "beta": 113.35}, "sites": [["Ba", "2e", 0.0901, 0.25, 0.2273], ["Ba", "2e", 0.3052, 0.25, 0.9097], ["Ba", "2e", 0.6429, 0.25, 0.4142], ["Rh", "2e", 0.0326, 0.25, 0.5427], ["Pd", "2e", 0.6528, 0.25, 0.8264]], "relaxed_in": "r²SCAN", "starting_structure": "a calculated one from the Alexandria database"}, "values": {"mean_charges_e": {"Ba": 0.99, "Rh": -1.18, "Pd": -1.78}, "charges_of_unlike_sites_e": {"Ba1": 1.01, "Ba2": 0.92, "Ba3": 1.02}, "mean_basin_volumes_Å3": {"Ba": 32.5, "Rh": 30.4, "Pd": 43.7}}, "ground_state": {"method": "r²SCAN", "program": "our DFT code", "energy_above_hull_meV_per_atom": 50, "magnetic_order": "ferromagnetic", "kind_of_order_is_decided_in_this_method": false}, "notes_on_the_results": {"notes": ["The remaining notes are on the crystal's structure and ground state.", "The magnetic order is undecided, since the lowest states are too close to rank with confidence. DFT often gives a metal weak moments that the real one lacks, so this one's may not be real.", "The ground state leaves out spin–orbit coupling, which is strong on Rh, and can change or remove the moments, and with them the order and any gap."]}, "run_times": {"this_property": ["Our DFT code, r²SCAN single point with Bader charges (10 atoms, 288 k-points, spin-polarised): 53 s on 16 vCPUs (AMD EPYC)."]}}